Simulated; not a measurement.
{"formula": "CaY3", "space_group": "R-3m", "property": "plasma frequency and Fermi velocity", "method": {"name": "r²SCAN", "program": "The DFT code and BoltzTraP2 26.3.1", "known_error": "In our tests on 28 metals, its plasma frequencies missed the measured ones by 13% in the median and were mostly too high, most of all in the magnets Fe and FeSn, at 1.7 and 2.6 times the measured."}, "notes": ["BoltzTraP2 interpolated the bands from 564 irreducible k-points. The sums over the Fermi surface are at 300 K, without spin–orbit coupling. The plasma frequency is Drude's, unscreened. All electrons are taken to have one mean free path λ, which isn't calculated. Correlations that make electrons heavier are left out.", "These are the figures of the magnetic order that is given, and can change much with that order.", "The remaining notes are on the crystal's structure and ground state.", "r²SCAN can give a metal moments that are too large, or that the real one lacks, and can choose the wrong order."], "caution": "The crystal's structure or ground state is in some doubt; see the notes after the results.", "values": {"plasma_frequency_eV": 1.76, "rms_fermi_velocity_1e5_m_per_s": 1.8, "resistivity_times_mean_free_path_1e-16_ohm_m2": 32.3, "lowest_plasma_frequency_eV": 1.69, "highest_plasma_frequency_eV": 1.8, "resistivity_times_mean_free_path_along_best_axis_1e-16_ohm_m2": 31.7, "resistivity_times_mean_free_path_along_worst_axis_1e-16_ohm_m2": 33.5}, "structure": {"cell": {"a": 3.677, "c": 36.686}, "sites": [["Ca", "3a", 0, 0, 0], ["Y", "3b", 0, 0, 0.5], ["Y", "6c", 0, 0, 0.246]], "relaxed_in": "r²SCAN", "starting_structure": "a calculated one from the Alexandria database"}, "ground_state": {"method": "r²SCAN", "program": "dft", "energy_above_hull_meV_per_atom": 88, "magnetic_order": "antiferromagnetic"}, "notes_on_the_results": {"notes": ["The plasma frequency is 1.80 eV in the ab plane and 1.69 along c, with a root mean square of 1.76. On their own k-mesh, these sums have 1.30 states per eV and atom at the Fermi level.", "The resistivity times λ is 31.7 × 10⁻¹⁶ Ω m² in the ab plane and 33.5 along c, with a harmonic mean of 32.3.", "The remaining notes are on the crystal's structure and ground state.", "Another structure of this formula, one from Alexandria in space group P-6m2, lies 49 meV per atom below the crystal."]}, "run_times": {"this_property": ["r²SCAN single point with band energies, 7 runs (8 atoms, 841 k-points, spin-polarised): from 21 s (bands at 40 k-points) to 2.8 min (bands at 564 k-points) on 16 vCPUs, summing to 10 min.", "BoltzTraP2, band interpolation and Boltzmann transport, 4 runs (8 atoms, 20 bands): from 6 s (40 irreducible k-points) to 9 s (564 irreducible k-points) on 4 vCPUs (AMD EPYC), summing to 28 s.", "Together these used 2.8 vCPU-hours."]}}